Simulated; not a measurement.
{"formula": "AlSb", "space_group": "P6_3mc", "property": "point defect", "of": {"defect": "Mg on Al's site"}, "method": {"name": "DD-RSH-CAM supercell at one k-point, with the atoms held where r²SCAN+rVV10 left them after a search in PBEsol, and corrected for its size", "program": "VASP 6.6.1, with our DFT code for the band gap and the permittivities, and pydefect 0.10.1 for the correction", "known_error": "Four deep acceptors' levels were 0.4 to 1.2 eV deeper than measured."}, "notes": ["Charges from +1 to −1 were calculated, in a supercell of 48 atoms whose images lie 11.2 Å apart. There, at one mean-value k-point, away from Γ, VASP relaxed eight defect structures with PBEsol, and then, with r²SCAN+rVV10, the best at each charge that the defect held. A relaxation stops, often at its first step in the second functional, once it is predicted to gain under 4 meV more in the first or 8 meV in the second, and that gain is counted. One that runs out of steps may have up to 50 meV left. The size correction (after Kumagai and Oba) uses a static permittivity of 11.1 to 11.7 by axis.", "Only the nearest neighbours are listed, so longer bonds may be left out.", "A shallow level's depth isn't the hybrid's own, since the model takes its mass and permittivity from the study in r²SCAN.", "The remaining notes are on the crystal's structure and ground state.", "The gap in r²SCAN+rVV10 is typically 20 to 30% too narrow, by our tests.", "With spin–orbit coupling a gap in r²SCAN+rVV10 is usually too narrow, so it needn't be nearer the real one than the gap without."], "caution": "Some of these results are doubtful; see the notes after them.", "structure": {"cell": {"a": 4.339, "c": 7.156}, "sites": [["Al", "2b", "1/3", "2/3", 0], ["Sb", "2b", "1/3", "2/3", 0.3736]], "relaxed_in": "r²SCAN+rVV10", "starting_structure": "a calculated one from the Materials Project"}, "values": {"host_band_gap_eV": 1.7, "stable_charges": [0, -1], "transition_levels": [{"charges": "0/-1", "above_valence_band_eV": 0.05, "below_conduction_band_eV": 1.64, "kind": "shallow acceptor"}]}, "ground_state": {"method": "r²SCAN+rVV10", "program": "our DFT code", "energy_above_hull_meV_per_atom": 7, "magnetic_order": "none"}, "notes_on_the_results": {"notes": ["VASP then ran DD-RSH-CAM on two of the defect's structures and on the perfect cell, with the atoms held. Those are the states that were stable in r²SCAN or might become so, and the hybrid hasn't tested any other charge. The valence-band top is the perfect cell's highest level, moved by r²SCAN's step from its k-point to the true top, and the gap of 1.7 eV is DD-RSH-CAM's by our DFT code. These values leave out spin–orbit coupling, which narrows the ground state's gap by 0.22 eV. DD-RSH-CAM's share of exact exchange falls from 100% at short range to 10% at long range, which is the inverse of the crystal's electronic permittivity, and is half way between at 0.4 Å.", "As the Fermi level rises through the gap, the defect's charge goes from 0 to −1. (0/−1) is shallow: no deeper state of its hole was found, and a hydrogen-like model with a calculated band mass of 0.5 free-electron masses binds it by roughly 0.054 eV. No positive state was found to be stable in the gap.", "Counting from the valence-band top, the study from r²SCAN+rVV10's energies, in HSE06's gap of 1.6 eV, has (0/−1) shallow, about 0.054 eV from the valence-band top by a hydrogen-like model.", "At a charge of −1, it has 4 Sb at 2.75 Å, where Al had 4 Sb at 2.67 Å.", "In DD-RSH-CAM some of the charge is in a band at a charge of 0, so that state is left out.", "These further numbers aren't settled. A state at a charge of 0 isn't counted, since some of the charge is in a band. If it is counted, then by DD-RSH-CAM's own states, at 0 and −1, (0/−1) lies 0.09 eV above the valence-band top. The energy of so spread a hole depends on the cell. At its one k-point, the perfect crystal's highest filled level lies 0.31 eV below the valence-band top, and the hole gains up to 0.17 eV by exchange with itself.", "The remaining notes are on the crystal's structure and ground state.", "The crystal lies 7 meV per atom above another structure of this formula, a measured one (COD 9008832) in space group F-43m."]}, "run_times": {"this_property": ["Our DFT code, r²SCAN DFPT permittivity and Born charges with their ground state (4 atoms, 245 k-points, 600-point k-mesh for the density and further k-points of its own for the field's response): 35 s on 4 vCPUs (AMD EPYC).", "Our DFT code, RPA@r²SCAN dielectric matrix at one q-point with its ground state (4 atoms, 2×2×2 k-mesh, 1,047 empty bands, 150 eV screening cutoff): 19 s on 16 vCPUs (Intel Xeon).", "Our DFT code, DD-RSH-CAM single point (4 atoms, 144 k-points): 11 s on 16 vCPUs (Intel Xeon).", "Our DFT code, DD-RSH-CAM's screened stand-in single point with band energies (4 atoms, 144 k-points, bands at 1 k-point): 21 s on 16 vCPUs (Intel Xeon).", "Our DFT code, r²SCAN single point, 2 runs (4 atoms): 5 s (108 k-points) and 6 s (486 k-points) on 4 vCPUs (AMD EPYC).", "Our DFT code, r²SCAN single point with band energies, 3 runs (4 atoms): from 5 s (108 k-points, bands at 23 k-points) to 9 s (196 k-points, bands at 4 k-points) on 4 vCPUs, summing to 22 s.", "Our DFT code, HSE06 single point with band energies (4 atoms, 144 k-points, bands at 1 k-point): 10 s on 16 vCPUs (AMD EPYC).", "Our DFT code, r²SCAN DFPT Γ-point phonons, permittivity and Born charges with their ground state (4 atoms, 245 k-points, 600-point k-mesh for the density and further k-points of its own for the field's response): 1.9 min on 4 vCPUs (Intel Xeon).", "pydefect, finite-size charge corrections, 8 runs: 2 to 3 s each on 4 vCPUs, summing to 20 s.", "Its runs, timed or not, include those on the perfect crystal, and the semilocal search for the defect's structures."]}}